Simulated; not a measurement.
{"material": "amorphous Si₅₀Sr₂₇Al₂₃ oxide", "nominal_atomic_percent": {"Al": 8.8, "O": 61.76, "Si": 19.12, "Sr": 10.33}, "how_its_cells_were_made": "The learned potential PET-MAD-S 1.6 cooled 6 melts of about 99 atoms (starting temperature 3800 to 4300 K) at 83 to 95 K/ps, with its pressure corrected to DFT's, to 45% of their starting temperature, and then to 300 K in a few ps. VASP, in r²SCAN+rVV10 without spin, then relaxed each glass's atoms and volume at 0 K. Springs kept the hot anions from pairing. So fast a quench leaves more disorder than a real glass has, and the composition may really crystallise or unmix.", "cell": "Number 1 of 6. One cell's values scatter about the glass's.", "atoms_in_the_cell": {"Al": 8, "O": 60, "Si": 19, "Sr": 10}, "structure": {"method": "A learned potential's quench, last relaxed in r²SCAN+rVV10 by our DFT code.", "cubic_cell_side_angstrom": 11.053, "positions_angstrom": {"Al": [[8.72, 6.97, 8.54], [4.23, 1.45, 0.52], [0.75, 2.95, 9.72], [6.57, 6.74, 2.8], [6.0, 5.49, 7.8], [4.05, 2.0, 5.28], [2.41, 8.63, 1.49], [10.43, 9.97, 2.15]], "O": [[7.99, 3.03, 4.48], [5.38, 9.63, 3.21], [8.75, 8.48, 9.45], [9.01, 0.86, 3.21], [1.86, 6.89, 1.11], [3.93, 0.71, 4.07], [1.84, 3.07, 8.39], [8.86, 9.19, 2.64], [9.96, 2.98, 9.46], [10.36, 5.27, 5.0], [4.42, 8.43, 5.33], [6.68, 4.24, 0.05], [6.76, 3.97, 7.39], [4.86, 6.86, 3.27], [2.91, 8.76, 3.22], [5.04, 5.0, 9.17], [1.6, 5.98, 4.06], [4.52, 0.3, 10.22], [7.92, 1.59, 7.35], [7.91, 5.71, 5.81], [3.66, 3.53, 4.48], [2.42, 7.27, 6.6], [4.31, 3.2, 0.16], [10.46, 7.46, 0.06], [4.05, 8.41, 0.9], [9.12, 4.16, 0.68], [4.61, 5.8, 0.49], [7.26, 0.51, 10.37], [5.6, 2.23, 5.99], [2.85, 1.47, 6.43], [6.27, 10.02, 8.54], [7.56, 2.56, 1.92], [0.93, 1.38, 10.53], [6.89, 7.14, 8.09], [0.09, 9.44, 9.28], [0.74, 0.73, 7.79], [9.02, 5.52, 9.43], [9.79, 6.91, 7.16], [6.54, 7.45, 1.24], [5.69, 8.02, 10.13], [8.49, 9.97, 5.1], [4.47, 8.3, 7.89], [7.15, 5.1, 2.54], [4.8, 6.02, 6.57], [9.67, 7.68, 4.73], [0.42, 4.51, 10.56], [0.77, 2.95, 6.08], [5.65, 1.7, 8.53], [0.52, 8.61, 2.11], [7.2, 7.75, 4.04], [10.59, 6.12, 2.4], [0.22, 0.51, 1.81], [9.69, 9.99, 0.41], [6.55, 0.88, 3.79], [5.26, 0.64, 1.66], [10.03, 1.02, 5.68], [2.02, 10.13, 0.48], [0.62, 3.78, 3.06], [2.68, 1.48, 1.4], [10.86, 10.3, 3.96]], "Si": [[5.97, 0.39, 9.43], [1.5, 2.0, 7.16], [7.62, 4.11, 1.34], [8.5, 8.65, 4.11], [1.48, 0.59, 0.79], [5.13, 4.48, 10.67], [3.99, 7.47, 6.57], [7.75, 1.9, 3.43], [4.41, 8.39, 3.71], [6.52, 2.33, 7.32], [5.18, 0.22, 3.2], [9.58, 0.05, 4.56], [5.12, 7.36, 0.44], [9.33, 6.38, 5.69], [5.91, 8.43, 8.62], [10.08, 8.87, 10.32], [9.86, 4.45, 10.27], [0.23, 5.22, 3.62], [0.28, 7.13, 1.38]], "Sr": [[2.93, 4.78, 2.29], [2.32, 4.83, 6.21], [9.49, 10.88, 7.77], [1.11, 8.27, 4.79], [6.09, 4.45, 4.87], [7.06, 9.8, 0.99], [9.39, 3.29, 6.45], [2.25, 10.31, 9.0], [9.31, 1.46, 0.3], [1.22, 1.67, 3.95]]}}, "density": {"method": "The volume that VASP's r²SCAN+rVV10 gave after the learned potential's quench.", "known_error": "It was 4% from the measured density (root mean square) in 45 oxide glasses and dense films.", "g_per_cm3": 3.18}, "thermal_conductivity": {"method": "Calculated by the harmonic theory of Allen and Feldman, in r²SCAN+rVV10 without spin, by our plane-wave PAW DFT code. That relaxed the cell's atoms again at its volume, to 0.003 eV/Å, and found its force constants by perturbation theory, at 500 eV and Γ. They were interpolated to 4×4×4 wavevectors, with the long-ranged forces of the Born charges. A mode's diffusivity sums its couplings to the others by the heat flux, and we gave that sum's delta function a Gaussian's standard deviation of 1.4 meV, which is four spacings of the lower half of the modes. The modes have Bose–Einstein statistics, and the structure is frozen at every temperature. Anharmonicity, the long free paths of sound waves, any electrons' heat and a film's interfaces are left out.", "known_error": "It usually reads low, and it failed its check on films. For about 55 bulk oxide glasses at room temperature, it gave a median 0.8 of the measured value, and 0.65 to 1.1 for eight in ten. About a quarter of those were measured as diffusivities, which we multiplied by our own heat capacities. For 19 oxide and nitride films the median was 0.8 too, but that range was 0.5 to 1.6, and it predicted the changes between one laboratory's films no better than assuming none. In–Zn and In–Ga–Zn oxides read 0.45 to 0.75, and no oxide of Hf or Zr could be checked. Other temperatures are nearly unchecked, and the cold values can be much lower still, as Si₃N₄'s was at 100 K.", "at_300_k_w_per_m_k": 0.797, "along_x_y_and_z_at_300_k_w_per_m_k": [0.688, 0.874, 0.828], "by_temperature_w_per_m_k": {"100 K": 0.423, "150 K": 0.571, "200 K": 0.672, "250 K": 0.744, "300 K": 0.797, "400 K": 0.869, "500 K": 0.913, "600 K": 0.941}}, "dielectric_response": {"method": "Perturbation theory in r²SCAN+rVV10 by our DFT code, on a shifted 2×2×2 mesh, with the ions' part from the harmonic modes at Γ. One soft mode can dominate that part in a cell.", "known_error": "These weren't themselves checked against measurements. In 356 oxide cells both constants were a median 2% above those of a method in VASP, whose static constant erred by about 25% against measured oxides. That one was 1.6 to 1.8 times too high for five of nine films with much La or Zr, and only 0.4 to 0.6 of the four highest measured constants, those of Nb₂O₅, SrTa₂O₆, LaLuO₃ and a bismuth borate.", "electronic_dielectric_constant": 2.56, "static_dielectric_constant": 7.16, "mean_born_charges_e": {"Al": 2.7, "O": -1.74, "Si": 3.08, "Sr": 2.42}}, "run_times": ["r²SCAN+rVV10 relaxation, perturbation theory with a field and Allen–Feldman sums in our DFT code (97 atoms): 411 s on 16 vCPUs (AMD EPYC)."]}